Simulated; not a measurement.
{"formula": "C5H8IN3", "space_group": "P2_1/c", "property": "spin–orbit splittings at the band edges", "method": {"name": "r²SCAN with spin–orbit coupling", "program": "dft", "known_error": "In our tests on 11 semiconductors with no atom heavier than tellurium, r²SCAN's split-off energies were typically 5% under the measured ones (in Carrier and Wei, arXiv:cond-mat/0403409), while its gaps are usually too narrow, and its spin splittings have had only one test against measurement (Sakano et al., arXiv:1205.3005)."}, "notes": ["The bands, and so the gap, were made self-consistent with spin–orbit coupling, with no atom moved.", "The crystal has an inversion, which with time reversal keeps every level twofold, so no band's spins are split.", "Coordinates of k are in the reciprocal axes of the conventional cell.", "The remaining notes are on the crystal's structure and ground state.", "In a crystal of molecules, the gap in r²SCAN+rVV10 was typically 35 to 45% narrower than by G₀W₀ in our tests.", "With spin–orbit coupling a gap in r²SCAN+rVV10 is usually too narrow, so it needn't be nearer the real one than the gap without."], "values": {"r²SCAN_gap_without_the_coupling_eV": 2.06, "r²SCAN_gap_with_the_coupling_eV": 1.92, "valence_top_at": "near k = (0.12, 0, −0.38)", "conduction_bottom_at": "Γ", "valence_spin_splitting_meV": 0, "valence_spin_splitting_coefficient_α_eV_Å": 0, "conduction_spin_splitting_meV": 0, "conduction_spin_splitting_coefficient_α_eV_Å": 0}, "structure": {"cell": {"a": 6.882, "b": 13.16, "c": 10.755, "beta": 129.46}, "sites": [["C", "4e", 0.0536, 0.1154, 0.3094], ["C", "4e", 0.0729, 0.5975, 0.1325], ["C", "4e", 0.1023, 0.2461, 0.5195], ["C", "4e", 0.1719, 0.648, 0.96], ["C", "4e", 0.2205, 0.2365, 0.9517], ["H", "4e", 0.037, 0.0619, 0.2262], ["H", "4e", 0.0339, 0.6247, 0.8345], ["H", "4e", 0.1297, 0.206, 0.1111], ["H", "4e", 0.2, 0.5345, 0.1681], ["H", "4e", 0.2602, 0.7189, 0.9674], ["H", "4e", 0.3136, 0.5892, 0.0298], ["H", "4e", 0.3522, 0.0949, 0.0515], ["H", "4e", 0.4329, 0.1379, 0.9359], ["N", "4e", 0.0432, 0.6649, 0.0266], ["N", "4e", 0.1968, 0.1971, 0.3484], ["N", "4e", 0.358, 0.1523, 0.9908], ["I", "4e", 0.3651, 0.5794, 0.697]], "relaxed_in": "r²SCAN+rVV10", "starting_structure": "a measured one from the Crystallography Open Database"}, "ground_state": {"method": "r²SCAN+rVV10", "program": "dft", "energy_above_hull_meV_per_atom": 190, "magnetic_order": "none"}, "notes_on_the_results": {"notes": ["Without the coupling, neither edge is a threefold level that lies clear of the other bands, so no split-off energy is given."]}, "run_times": {"this_property": ["r²SCAN single point, 2 runs (68 atoms): 18 s (18 k-points) and 24 s (48 k-points) on 16 vCPUs (Intel Xeon).", "r²SCAN single point with band energies, 2 runs (68 atoms, 18 k-points): 19 s (bands at 46 k-points) and 33 s (bands at 16 k-points) on 16 vCPUs.", "r²SCAN+SOC single point with band energies (68 atoms, 18 k-points, with a search for the band edges over many further k-points): 53 s on 16 vCPUs (Intel Xeon).", "Together these used 39 vCPU-minutes."]}}